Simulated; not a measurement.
{"formula": "Ca2(O2)F5", "space_group": "Cmmm", "property": "relaxed structure and formation energy", "method": {"name": "r²SCAN", "program": "dft", "known_error": "On oxides and halides in our tests, it missed measured formation enthalpies by 0.07 eV per atom and volumes by 1% on average. Its competing phases and elements may have used any of our builds. Put on one zero, their energies agreed within 0.13 meV per atom in nine of ten, but about one magnetic run in fifty ended in another state."}, "notes": ["A learned potential took the relaxation's first steps, and DFT finished it. No distortion of lower symmetry was looked for, except any that an order of spins or orbitals brings, so the crystal may be unstable against one.", "The hull is built from a list of measured and predicted phases of these elements, in the same method. Most of those were relaxed by a learned potential and then loosely by DFT, which in a few left the potential's cell as it was.", "A label such as F1 counts that element's sites, in the structure's order.", "The formation energy is relative to fcc Ca, O₂ molecules and F₂ molecules.", "Our list of phases has no other structure of this formula, so none was compared.", "Where the moments lie on non-metals, the gap in r²SCAN can be far narrower than a hybrid functional's.", "r²SCAN can choose the wrong magnetic order, or give one to a crystal that really has none."], "caution": "Some of these results are doubtful; see the notes after them.", "values": {"formation_energy_eV_per_atom": -2.732, "energy_above_hull_meV_per_atom": 118, "cohesive_energy_eV_per_atom": 4.31, "band_gap_eV": 0.18, "gap_is_direct": false, "least_direct_gap_eV": 0.19, "density_g_per_cm3": 2.47, "volume_Å3_per_atom": 15.46, "magnetic_order": "ferromagnetic", "kind_of_order_is_decided_in_this_method": false, "net_moment_μB_per_formula_unit": 1.0, "dimensions_of_bonding": 3, "is_polar": false, "nearest_neighbours_Å": {"O–O": 1.15, "Ca–F": 2.16}, "neighbours": {"Ca": "6 F at 2.16 to 2.34 Å", "O": "1 O at 1.15 Å", "F1": "2 Ca at 2.16 Å (180° apart)", "F2": "3 Ca (2 at 2.21 and 1 at 2.34 Å)", "F3": "2 Ca at 2.28 Å (161° apart)"}, "shortest_distances_of_other_pairs_Å": {"Ca–Ca": 3.61}, "lowest_mixture_of_other_formulas": [{"formula": "CaF2", "space_group": "Fm-3m", "share_of_atoms": 0.667, "formation_energy_eV_per_atom": -4.245, "structure_is_from": "the Materials Project"}, {"formula": "OF", "space_group": "C2", "share_of_atoms": 0.222, "formation_energy_eV_per_atom": -0.075, "structure_is_from": "Alexandria"}, {"formula": "O2", "space_group": "C2/m", "share_of_atoms": 0.111, "formation_energy_eV_per_atom": -0.028, "structure_is_from": "the Materials Project"}], "energy_above_that_mixture_meV_per_atom": 118}, "structure": {"cell": {"a": 4.265, "b": 14.486, "c": 4.505}, "sites": [["Ca", "4i", 0, 0.1493, 0], ["O", "4j", 0, 0.4604, 0.5], ["F", "2a", 0, 0, 0], ["F", "4i", 0, 0.3107, 0], ["F", "4j", 0, 0.1232, 0.5]], "relaxed_in": "r²SCAN", "before_relaxation": {"source": "a calculated one from the Alexandria database", "space_group": "Cmmm", "cell": {"a": 4.325, "b": 14.661, "c": 4.57}, "sites": [["Ca", "4i", 0, 0.1496, 0], ["O", "4j", 0, 0.4595, 0.5], ["F", "2a", 0, 0, 0], ["F", "4i", 0, 0.3106, 0], ["F", "4j", 0, 0.1253, 0.5]]}}, "notes_on_the_results": {"notes": ["The lowest orders that were compared lie within 1 meV per magnetic atom of each other, so in this method the crystal would order only below about 10 K, if at all, unless other pairs of spins couple more strongly.", "Through its 6 F, Ca shares edges with 2 Ca, and corners with 5 Ca (Ca–F–Ca 150 to 180°). That count leaves out O.", "The magnetic order is undecided, since the lowest states are too close to rank with confidence.", "The band gap is indirect, from the zone-boundary point k = (0, 1, 0.5) to a point near k = (0.53, 0.11, 0). Both edges of the gap belong to the majority spin. The least direct gap within one spin lies at the zone-boundary point k = (0.5, 0.5, 0.5). Here k is in the reciprocal axes of the conventional cell."]}, "run_times": {"relaxation_and_ground_state": ["The learned potential PET-MAD, first guess at the structure, which DFT may not use (9 atoms): 13 s on 4 vCPUs (AMD EPYC).", "r²SCAN single point, 8 runs: from 8 s (9 atoms, 189 k-points, light settings) to 19 s (18 atoms, 80 k-points, spin-polarised, light settings) on 4 vCPUs (AMD EPYC), summing to 1.7 min.", "r²SCAN single point, 3 runs (18 atoms, spin-polarised, light settings): from 9 s (96 k-points) to 9 s (80 k-points) on 16 vCPUs (AMD EPYC), summing to 27 s.", "r²SCAN relaxation, 4 runs (spin-polarised): from 8 s (9 atoms, 270 k-points, 2 steps) to 34 s (18 atoms, 144 k-points, 2 steps) on 16 vCPUs, summing to 65 s.", "r²SCAN single point with band energies, 2 runs (9 atoms, 288 k-points, spin-polarised): 9 s (bands at 34 k-points) and 18 s (bands at 168 k-points) on 16 vCPUs (AMD EPYC).", "r²SCAN single point with band energies (9 atoms, 288 k-points, bands at 9 k-points, spin-polarised): 20 s on 4 vCPUs (AMD EPYC).", "Together these used 41 vCPU-minutes."]}}